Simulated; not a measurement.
{"formula": "Sc3NiGe2", "space_group": "Pnma", "property": "orbital make-up of the electronic states", "method": {"name": "r²SCAN, with Löwdin's projections of the states", "program": "our DFT code", "known_error": "In our tests on 61 crystals, our DFT code and VASP agreed within 0.05 eV on a centre and 1 point on a share nine times in ten, but another choice of orbitals often changes a share by 10 to 60% of itself, and typically moves a centre by 0.1 eV, or by 0.3 for an early metal's d and 0.7 for a metal's p."}, "notes": ["Our DFT code projects the states on free atoms' orbitals, made orthogonal by Löwdin's method, and our own script averages over energy, so counts and shares are approximate.", "A shell's centre is the mean energy of the middle 80% of its filled states, over all its element's atoms, and its marks are the means around their 10% and 90% points. Its count includes its share of the bonds, so a formally empty shell has one too.", "Energies are from the Fermi level, and states are counted down to −12 eV, or −17 for Sc 3d, Ge 4s and Ge 4p. A shell may have gaps between its marks, so its centre is a mean and needn't be a level. Weight in a distant band can pull a mark far out, and the centre too.", "Densities of states are of both spins, and are converged to about 5%, except beside narrow peaks and in dips. Those at the Fermi level are averaged over about 0.1 eV, so beside a steep edge they take in its tail.", "The rest of the states lies in shells that aren't named, such as most elements' outer s, or in no orbital, as between the atoms. Most metals' empty p shells aren't projected on, so their neighbours' counts and shares take in part of that weight.", "The d shell of Sc is wide enough to take in part of the neighbours' states, so its weight in the filled states and at the Fermi level can be too high."], "structure": {"cell": {"a": 10.706, "b": 3.975, "c": 10.469}, "sites": [["Sc", "4c", 0.0556, 0.25, 0.1261], ["Sc", "4c", 0.2228, 0.25, 0.8021], ["Sc", "4c", 0.3781, 0.25, 0.0588], ["Ni", "4c", 0.1297, 0.25, 0.3653], ["Ge", "4c", 0.31, 0.25, 0.5004], ["Ge", "4c", 0.4873, 0.25, 0.8122]], "relaxed_in": "r²SCAN", "starting_structure": "a calculated one from the Alexandria database"}, "values": {"filled_shells": {"Sc 3d": {"electrons_per_atom": 1.8, "centre_eV": -1.8, "lower_mark_eV": -5.5, "upper_mark_eV": -0.2}, "Ni 3d": {"electrons_per_atom": 8.9, "centre_eV": -2.2, "lower_mark_eV": -3.3, "upper_mark_eV": -1.0}, "Ge 4s": {"electrons_per_atom": 1.4, "centre_eV": -8.8, "lower_mark_eV": -9.6, "upper_mark_eV": -6.1}, "Ge 4p": {"electrons_per_atom": 3.5, "centre_eV": -2.54, "lower_mark_eV": -4.4, "upper_mark_eV": -0.7}}, "states_at_the_fermi_level_per_eV_per_atom": 0.51, "mean_states_per_eV_per_atom_in_ranges_from_the_fermi_level": {"−1.5 to 0 eV": 0.75, "−0.3 to 0 eV": 0.72, "0 to 0.3 eV": 0.48, "0 to 1.5 eV": 0.67}, "shares_at_the_fermi_level_percent": {"Sc 3d": 63, "Ge 4p": 12, "Ni 3d": 11, "the rest": 14}, "states_at_the_fermi_level_per_eV_per_atom_of_its_element": {"Sc 3d": 0.64, "Ni 3d": 0.32, "Ge 4s": 0.007, "Ge 4p": 0.19}}, "ground_state": {"method": "r²SCAN", "program": "our DFT code", "energy_above_hull_meV_per_atom": 18, "magnetic_order": "none"}, "notes_on_the_results": {"notes": ["Within 1.5 eV of the Fermi level the density of states, per eV and atom and averaged over about 0.1 eV, is highest (0.98) at −1.35 eV. Within 1.5 eV of the Fermi level it is lowest (0.43) at −0.35 eV."]}, "run_times": {"this_property": ["Our DFT code, r²SCAN single point with density of states (24 atoms, 144 k-points, 714-point k-mesh for the density of states): 2.3 min on 16 vCPUs (Intel Xeon)."]}}